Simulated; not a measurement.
{"formula": "Eu3VO5(OH)3", "space_group": "P2_1/m", "property": "orbital make-up of the electronic states", "method": {"name": "r²SCAN, with Löwdin's projections of the states", "program": "our DFT code", "known_error": "In our tests on 61 crystals, our DFT code and VASP agreed within 0.05 eV on a centre and 1 point on a share nine times in ten, but another choice of orbitals often changes a share by 10 to 60% of itself, and typically moves a centre by 0.1 eV, or by 0.3 for an early metal's d and 0.7 for a metal's p."}, "notes": ["Our DFT code projects the states on free atoms' orbitals, made orthogonal by Löwdin's method, and our own script averages over energy, so counts and shares are approximate.", "A shell's centre is the mean energy of the middle 80% of its filled states, over all its element's atoms, and its marks are the means around their 10% and 90% points. Its count includes its share of the bonds, so a formally empty shell has one too.", "What a shell has below the lowest energy that is counted, as in the 2s bands of N, O and F, is left out, so its count can be short.", "Energies are from the Fermi level, and states are counted down to −12 eV. A shell may have gaps between its marks, so its centre is a mean and needn't be a level. Weight in a distant band can pull a mark far out, and the centre too.", "Densities of states are of both spins, and are converged to about 5%, except beside narrow peaks and in dips. Those at the Fermi level are averaged over about 0.1 eV, so beside a steep edge they take in its tail.", "The rest of the states lies in shells that aren't named, such as most elements' outer s, or in no orbital, as between the atoms. Most metals' empty p shells aren't projected on, so their neighbours' counts and shares take in part of that weight.", "The d shell of Eu is wide enough to take in part of the neighbours' states, so its weight in the filled states and at the Fermi level can be too high.", "These states are calculated without spin–orbit coupling, which would split Eu 4f.", "The remaining notes are on the crystal's structure and ground state.", "r²SCAN can make the volume of a compound of divalent Eu 5% too small. It also binds trivalent Eu too weakly, by about 0.6 eV for each Eu atom beyond its usual error, in our test against measurement.", "r²SCAN can choose the wrong magnetic order in a metal."], "caution": "The crystal's structure or ground state is in some doubt; see the notes after the results.", "values": {"filled_shells": {"Eu 5d": {"electrons_per_atom": 1.0, "centre_eV": -4.44, "lower_mark_eV": -6.7, "upper_mark_eV": -2.8}, "Eu 4f": {"electrons_per_atom": 6.4, "centre_eV": -0.97, "lower_mark_eV": -1.6, "upper_mark_eV": -0.5}, "V 3d": {"electrons_per_atom": 2.9, "centre_eV": -5.35, "lower_mark_eV": -5.7, "upper_mark_eV": -4.2}, "O 2p": {"electrons_per_atom": 4.8, "centre_eV": -4.02, "lower_mark_eV": -6.4, "upper_mark_eV": -2.5}, "H 1s": {"electrons_per_atom": 0.3, "centre_eV": -7.12, "lower_mark_eV": -7.5, "upper_mark_eV": -6.0}}, "states_at_the_fermi_level_per_eV_per_atom": 0.92, "mean_states_per_eV_per_atom_in_ranges_from_the_fermi_level": {"−1.5 to 0 eV": 0.85, "−0.3 to 0 eV": 0.24, "0 to 0.3 eV": 0.42, "0 to 1.5 eV": 0.17}, "shares_at_the_fermi_level_percent": {"Eu 4f": 93, "O 2p": 5, "Eu 5d": 1, "the rest": 1}, "states_at_the_fermi_level_per_eV_per_atom_of_its_element": {"Eu 5d": 0.041, "Eu 4f": 4.27, "V 3d": 0.063, "O 2p": 0.078, "H 1s": 0.002}}, "structure": {"cell": {"a": 5.58, "b": 10.429, "c": 6.199, "beta": 105.06}, "sites": [["Eu", "2e", 0.2307, 0.25, 0.1953], ["Eu", "4f", 0.3179, 0.0455, 0.7042], ["V", "2e", 0.8128, 0.25, 0.5185], ["O", "2e", 0.4611, 0.25, 0.9072], ["O", "2e", 0.9476, 0.25, 0.7951], ["O", "4f", 0.014, 0.6291, 0.5983], ["O", "4f", 0.2672, 0.0214, 0.0686], ["O", "4f", 0.4445, 0.6333, 0.5361], ["H", "2e", 0.6368, 0.25, 0.9174], ["H", "4f", 0.1516, 0.5403, 0.0987]], "relaxed_in": "r²SCAN", "starting_structure": "a guess, made by putting other elements into another crystal's structure, and relaxing or resizing it with learned potentials"}, "ground_state": {"method": "r²SCAN", "program": "our DFT code", "energy_above_hull_meV_per_atom": 0, "magnetic_order": "ferromagnetic", "kind_of_order_is_decided_in_this_method": false}, "notes_on_the_results": {"notes": ["Within 1.5 eV of the Fermi level the density of states, per eV and atom and averaged over about 0.1 eV, is highest (2.09) at −0.70 eV. It stays above half of that from −0.83 to −0.58 eV. Unaveraged, it is under 0.002, as in a gap or a very light band, from about +0.12 to +0.87 eV.", "The remaining notes are on the crystal's structure and ground state.", "Its Eu has a moment of about 6 μB, which marks it as trivalent, or nearly so. The real trivalent ion has no moment in its ground state, since its orbital moment, which is left out here, cancels its spin. r²SCAN also puts its one empty majority-spin 4f level at or just above the Fermi level, which closes any real gap or makes it far too narrow.", "The magnetic order is undecided, since the lowest states are too close to rank with confidence.", "The ground state's Fermi level lies less than 0.1 eV above a gap of about 0.4 eV, with 2 electrons between them for every 30 atoms, and about 0.1 eV below a gap of about 0.8 eV, with 4 holes between them for every 30 atoms. r²SCAN puts europium's filled 4f states too high, which often closes a gap, and then makes its magnetic order unreliable. In that functional the crystal's electrons nearly fill whole bands, so the real one may well be a semiconductor."]}, "run_times": {"this_property": ["Our DFT code, r²SCAN single point with density of states (30 atoms, 168 k-points, 924-point k-mesh for the density of states, spin-polarised): 2.9 min on 16 vCPUs (AMD EPYC)."]}}